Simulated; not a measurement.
{"formula": "Ti4Ru7Sb6", "space_group": "Im-3m", "property": "relaxed structure and formation energy", "method": {"name": "r²SCAN", "program": "dft", "known_error": "On compounds other than oxides and halides in our tests, it missed measured formation enthalpies by 0.06 eV per atom and volumes by 1.6% on average. Its competing phases and elements may have used any of our builds. Put on one zero, their energies agreed within 0.13 meV per atom in nine of ten, but about one magnetic run in fifty ended in another state."}, "notes": ["A learned potential took the relaxation's first steps, and DFT finished it. No distortion of lower symmetry was looked for, except any that an order of spins or orbitals brings, so the crystal may be unstable against one.", "The values with spin–orbit coupling rest on a further run, with no atom moved. All the others leave it out.", "The hull is built from a list of measured and predicted phases of these elements, in the same method. Most of those were relaxed by a learned potential and then loosely by DFT, which in a few left the potential's cell as it was.", "In our tests the cohesive energies of 22 transition metals missed by 0.4 eV per atom on average, and a compound carries its elements' errors in proportion.", "The states at the Fermi level are averaged over about 0.1 eV.", "A label such as Ru1 counts that element's sites, in the structure's order.", "The formation energy is relative to ω-Ti (lower in r²SCAN than its usual form), hcp Ru and rhombohedral Sb.", "Our list of phases has no other structure of this formula, so none was compared."], "structure": {"cell": {"a": 8.374}, "sites": [["Ti", "8c", 0.25, 0.25, 0.25], ["Ru", "2a", 0, 0, 0], ["Ru", "12d", 0.25, 0, 0.5], ["Sb", "12e", 0.3099, 0, 0]], "relaxed_in": "r²SCAN", "before_relaxation": {"source": "a guess, made by putting other elements into a known structure and scaling its cell", "space_group": "Im-3m", "cell": {"a": 8.377}, "sites": [["Ti", "8c", 0.25, 0.25, 0.25], ["Ru", "2a", 0, 0, 0], ["Ru", "12d", 0.25, 0, 0.5], ["Sb", "12e", 0.3183, 0, 0]]}}, "values": {"formation_energy_eV_per_atom": -0.288, "energy_above_hull_meV_per_atom": 294, "cohesive_energy_eV_per_atom": 4.88, "band_gap_eV": 0.0, "states_at_fermi_level_per_eV_per_atom": 0.62, "unenhanced_sommerfeld_coefficient_mJ_per_K2_per_mol_of_atoms": 1.46, "density_g_per_cm3": 9.22, "volume_Å3_per_atom": 17.27, "magnetic_order": "none", "formation_energy_with_spin_orbit_eV_per_atom": -0.284, "band_gap_with_spin_orbit_eV": 0.0, "states_at_fermi_level_with_spin_orbit_per_eV_per_atom": 0.63, "dimensions_of_bonding": 3, "is_polar": false, "nearest_neighbours_Å": {"Ru–Sb": 2.6, "Ti–Ru": 2.96}, "neighbours": {"Ti": "6 Ru at 2.96 Å and 6 Sb at 3.00 Å [distorted cuboctahedron]", "Ru1": "6 Sb at 2.60 Å [octahedron]", "Ru2": "4 Sb at 2.63 Å, 4 Ti at 2.96 Å and 4 Ru at 2.96 Å [cuboctahedron]", "Sb": "5 Ru (1 at 2.60 and 4 at 2.63 Å), 4 Ti at 3.00 Å and 1 Sb at 3.18 Å"}, "lowest_mixture_of_other_formulas": [{"formula": "Ti2Ru3Sb2", "space_group": "R3m", "share_of_atoms": 0.824, "formation_energy_eV_per_atom": -0.645, "structure_is_from": "OQMD"}, {"formula": "RuSb2", "space_group": "Pnnm", "share_of_atoms": 0.176, "formation_energy_eV_per_atom": -0.286, "structure_is_from": "the Materials Project"}], "energy_above_that_mixture_meV_per_atom": 294}, "notes_on_the_results": {"notes": ["No lower state came from starting with parallel or opposed spins."]}, "run_times": {"relaxation_and_ground_state": ["The learned potential PET-MAD, first guess at the structure, which DFT may not use (17 atoms): 12 s on 4 vCPUs (Intel Xeon).", "r²SCAN single point, 7 runs (17 atoms): from 11 s (5×5×5 k-mesh, light settings) to 34 s (5×5×5 k-mesh, spin-polarised, light settings) on 4 vCPUs (Intel Xeon), summing to 2.8 min.", "r²SCAN single point, 3 runs (spin-polarised, light settings): from 11 s (17 atoms, 5×5×5 k-mesh) to 25 s (34 atoms, 54 k-points) on 16 vCPUs (Intel Xeon), summing to 55 s.", "r²SCAN relaxation (17 atoms, 5×5×5 k-mesh, 4 steps): 8 s on 16 vCPUs (Intel Xeon).", "r²SCAN single point with band energies (17 atoms, 6×6×6 k-mesh, bands at 47 k-points): 12 s on 16 vCPUs (Intel Xeon).", "r²SCAN single point with density of states (17 atoms, 4×4×4 k-mesh, 8×8×8 k-mesh for the density of states): 23 s on 4 vCPUs (Intel Xeon).", "r²SCAN+SOC single point with density of states (17 atoms, 4×4×4 k-mesh, 8×8×8 k-mesh for the density of states): 23 s on 16 vCPUs (Intel Xeon).", "Together these used 40 vCPU-minutes."]}}